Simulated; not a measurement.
{"material": "AlP₀.₅₆₂₅Sb₀.₄₃₇₅/CdS on InP(110)", "family": "junctions between semiconductors of different families", "design": {"substrate": "InP", "face": "110", "first": "AlP0.5625Sb0.4375", "second": "CdS"}, "junction": "AlP₀.₅₆₂₅Sb₀.₄₃₇₅/CdS on InP(110)", "substrate": "InP", "face": "110", "method": "VASP 6.6.1, with our DFT code for an unfolding. Each layer is strained to the substrate's lattice and relaxed in r²SCAN+rVV10. Its band edges are HSE06's, plus the shift that spin–orbit coupling gives the valence edge in r²SCAN. A superlattice of the two, relaxed in r²SCAN, lines them up. An alloy's conduction edge is the centre of its lowest unfolded valley. In the first layer, high levels have a lower weight in that centre, which falls to nothing between 1.2 and 1.6 eV above the mean energy of the lower half of the valley's weight. In the first layer, the small cell gives only each valley's mean over its equivalent points, which is split as the same strain splits it in the parent crystals, by their HSE06 runs. A parent with no gap, or with no run under this sign of strain, takes a similar crystal's splitting. An alloy's valence edge comes from the centre of its cell's three top levels, split again by the standard three-band formula, with its parents' calculated splitting under this strain and the cell's own strength of spin–orbit coupling. In the first layer, our DFT code unfolded the small cell's top levels in HSE06, to see which belong to Γ. In the first layer, the highest three do.", "check_against_measurements": {"summary": "Against 14 measured junctions between families, the barrier for holes missed by 0.38 eV on average and by up to 0.75. Ten have germanium or its tin alloy as one side, six of them from one laboratory, and all ten steps came out too large in size. Only two join a III–V to a II–VI, and both came out about 0.2 eV too small. The other two, with silicon and copper chloride, came out 0.6 eV too small, and silicon-rich layers were left out of these rules after that was seen. Ten were measured on (001), where the offset depends on the interface's make-up, and all were calculated on (110). Barriers for electrons missed by 0.34 on average, their changes were no better than predicting none, and the gaps weren't scored.", "properties": {"barrier for holes": {"bar": "missed, with values 0.38 eV off on average against a bar of 0.34, though its error in a change is 0.17 where predicting no change has 0.49", "least_change_taken_as_resolved": "0.65 eV"}}, "failed": {"barrier for electrons": "an error in a change of 0.34 eV, against a bar of 0.17 and 0.33 for predicting no change"}}, "limits": "The atoms are at rest and the interfaces abrupt. Each layer is taken as coherent and uniform, whether or not it could be grown so. This method's gaps are mostly too small, by up to about 0.3 eV in cubic III–V compounds, 0.5 in cubic II–VI ones and 0.9 in ZnO, so it can close a narrow gap that is really open. Real interfaces between families mix and dope each other, which is left out. Against the centre of the top levels in cells of 256 atoms, in r²SCAN without spin–orbit coupling, an alloy's valence edge was mostly within 0.04 eV, but up to 0.12 too low in alloys of very unlike anions, whose highest, partly localised level lay up to 0.18 above it. The small cell also mixes the valleys, so the conduction edge can lie 0.3 eV or more above the cell's lowest level, and is then uncertain by about 0.1. The check against measurements was made without the lower weight of high levels or the parents' splitting of the valleys, so it doesn't test those steps.", "definition": "A barrier is the step in energy that a carrier meets in passing from the first layer into the second, as the mean of the superlattice's two interfaces. For electrons it is the second layer's conduction edge less the first's, and for holes the first layer's valence edge less the second's.", "barriers_eV": {"HSE06": {"electrons": -0.831, "holes": 1.417}, "HSE06 with spin–orbit coupling": {"electrons": -0.831, "holes": 1.474}}, "alignment_as_calculated": "of type II, with electrons in the second layer and holes in the first, whose edges lie 0.61 eV apart (within the method's error of touching)", "first_layer": {"material": "AlP0.5625Sb0.4375", "cell": "one special quasirandom structure of 32 atoms", "unstrained_a_by_Vegards_law_A": 5.77, "mean_strain_in_plane_percent": 1.99, "strain_along_growth_axis_percent": -1.17, "mean_tensile_stress_in_plane_GPa": 3.3, "mean_bond_lengths_A": {"Al–P": 2.431, "Al–Sb": 2.652}, "band_gap_eV": {"HSE06": 1.507, "HSE06 with spin–orbit coupling": 1.443}, "HSE06_valleys_above_conduction_edge_eV": {"X": [0.0, 0.0, 0.0], "Δ": [0.1, 0.1, 0.13], "L": [0.52, 0.52, 0.77, 0.77], "Γ": [0.74]}, "splitting_of_top_two_valence_bands_from_its_parents_under_this_strain_eV": 0.182, "small_cells_own_highest_level_above_the_valence_edge_eV": 0.093, "structure_before_relaxing": {"cell_A": [[8.323, 0.0, 0.0], [0.0, 11.77, 0.0], [0.0, 0.0, 8.064]], "symbols": ["Al", "P", "Al", "P", "Al", "Sb", "Al", "P", "Al", "P", "Al", "P", "Al", "Sb", "Al", "Sb", "Al", "P", "Al", "P", "Al", "P", "Al", "Sb", "Al", "P", "Al", "Sb", "Al", "Sb", "Al", "Sb"], "positions_A": [[0.0, 0.0, 1.008], [0.0, 1.471, 3.024], [2.081, 2.942, 3.024], [2.081, 4.414, 1.008], [0.0, 0.0, 5.04], [0.0, 1.471, 7.056], [2.081, 2.942, 7.056], [2.081, 4.414, 5.04], [0.0, 5.885, 1.008], [0.0, 7.356, 3.024], [2.081, 8.828, 3.024], [2.081, 10.299, 1.008], [0.0, 5.885, 5.04], [0.0, 7.356, 7.056], [2.081, 8.828, 7.056], [2.081, 10.299, 5.04], [4.161, 0.0, 1.008], [4.161, 1.471, 3.024], [6.242, 2.942, 3.024], [6.242, 4.414, 1.008], [4.161, 0.0, 5.04], [4.161, 1.471, 7.056], [6.242, 2.942, 7.056], [6.242, 4.414, 5.04], [4.161, 5.885, 1.008], [4.161, 7.356, 3.024], [6.242, 8.828, 3.024], [6.242, 10.299, 1.008], [4.161, 5.885, 5.04], [4.161, 7.356, 7.056], [6.242, 8.828, 7.056], [6.242, 10.299, 5.04]]}, "structure_after_relaxing": {"cell_A": [[8.323, 0.0, 0.0], [0.0, 11.77, 0.0], [0.0, 0.0, 8.065]], "symbols": ["Al", "P", "Al", "P", "Al", "Sb", "Al", "P", "Al", "P", "Al", "P", "Al", "Sb", "Al", "Sb", "Al", "P", "Al", "P", "Al", "P", "Al", "Sb", "Al", "P", "Al", "Sb", "Al", "Sb", "Al", "Sb"], "positions_A": [[0.167, -0.01, 1.171], [0.049, 1.577, 2.953], [2.094, 2.942, 3.002], [2.104, 4.381, 1.069], [0.0, 0.154, 4.851], [0.029, 1.554, 7.096], [2.2, 3.101, 7.064], [2.11, 4.372, 4.964], [0.01, 5.686, 1.138], [0.053, 7.264, 2.966], [2.106, 8.689, 2.886], [2.118, 10.357, 1.124], [0.181, 5.827, 4.889], [0.067, 7.289, 7.094], [2.084, 8.994, 7.247], [2.105, 10.349, 4.982], [4.012, 0.119, 1.05], [4.118, 1.57, 2.98], [6.236, 2.805, 2.887], [6.214, 4.38, 1.096], [4.146, 0.277, 5.022], [4.099, 1.573, 7.116], [6.087, 2.964, 7.236], [6.227, 4.396, 4.999], [4.15, 5.709, 1.16], [4.11, 7.275, 2.961], [6.222, 8.526, 3.004], [6.224, 10.347, 1.083], [3.994, 5.857, 4.866], [4.104, 7.291, 7.093], [6.249, 8.813, 7.043], [6.206, 10.353, 4.939]]}}, "second_layer": {"material": "CdS", "cell": "four atoms", "unstrained_a_by_Vegards_law_A": 5.863, "mean_strain_in_plane_percent": 0.38, "strain_along_growth_axis_percent": -0.43, "mean_tensile_stress_in_plane_GPa": 0.3, "mean_bond_lengths_A": {"Cd–S": 2.541}, "band_gap_eV": {"HSE06": 2.094, "HSE06 with spin–orbit coupling": 2.087}, "HSE06_valleys_above_conduction_edge_eV": {"Γ": [-0.0], "L": [1.93, 1.93, 1.98, 1.98], "X": [2.35, 2.35, 2.36], "Δ": [2.46, 2.46, 2.47]}, "r2SCAN_splitting_of_top_two_valence_bands_eV": 0.024, "structure_before_relaxing": {"cell_A": [[4.161, 0.0, 0.0], [0.0, 5.885, 0.0], [0.0, 0.0, 4.136]], "symbols": ["Cd", "S", "Cd", "S"], "positions_A": [[0.0, 0.0, 1.034], [0.0, 1.471, 3.102], [2.081, 2.942, 3.102], [2.081, 4.414, 1.034]]}, "structure_after_relaxing": {"cell_A": [[4.161, 0.0, 0.0], [0.0, 5.885, 0.0], [0.0, 0.0, 4.128]], "symbols": ["Cd", "S", "Cd", "S"], "positions_A": [[0.0, -0.005, 1.032], [-0.0, 1.477, 3.096], [2.081, 2.937, 3.096], [2.081, 4.419, 1.032]]}}, "superlattice_before_relaxing": {"cell_A": [[8.323, 0.0, 0.0], [0.0, 11.77, 0.0], [0.0, 0.0, 32.641]], "symbols": ["Al", "P", "Al", "P", "Al", "Sb", "Al", "P", "Al", "P", "Al", "P", "Al", "Sb", "Al", "Sb", "Al", "P", "Al", "P", "Al", "P", "Al", "Sb", "Al", "P", "Al", "Sb", "Al", "Sb", "Al", "Sb", "Al", "P", "Al", "P", "Al", "Sb", "Al", "P", "Al", "P", "Al", "P", "Al", "Sb", "Al", "Sb", "Al", "P", "Al", "P", "Al", "P", "Al", "Sb", "Al", "P", "Al", "Sb", "Al", "Sb", "Al", "Sb", "Cd", "S", "Cd", "S", "Cd", "S", "Cd", "S", "Cd", "S", "Cd", "S", "Cd", "S", "Cd", "S", "Cd", "S", "Cd", "S", "Cd", "S", "Cd", "S", "Cd", "S", "Cd", "S", "Cd", "S", "Cd", "S", "Cd", "S", "Cd", "S", "Cd", "S", "Cd", "S", "Cd", "S", "Cd", "S", "Cd", "S", "Cd", "S", "Cd", "S", "Cd", "S", "Cd", "S", "Cd", "S", "Cd", "S", "Cd", "S", "Cd", "S", "Cd", "S"], "positions_A": [[0.167, 11.76, 1.171], [0.049, 1.577, 2.953], [2.094, 2.942, 3.002], [2.104, 4.381, 1.069], [0.0, 0.154, 4.851], [0.029, 1.554, 7.096], [2.2, 3.101, 7.064], [2.11, 4.372, 4.964], [0.01, 5.686, 1.138], [0.053, 7.264, 2.966], [2.106, 8.689, 2.886], [2.118, 10.357, 1.124], [0.181, 5.827, 4.889], [0.067, 7.289, 7.094], [2.084, 8.994, 7.247], [2.105, 10.349, 4.982], [4.012, 0.119, 1.05], [4.118, 1.57, 2.98], [6.236, 2.805, 2.887], [6.214, 4.38, 1.096], [4.146, 0.277, 5.022], [4.099, 1.573, 7.116], [6.087, 2.964, 7.236], [6.227, 4.396, 4.999], [4.15, 5.709, 1.16], [4.11, 7.275, 2.961], [6.222, 8.526, 3.004], [6.224, 10.347, 1.083], [3.994, 5.857, 4.866], [4.104, 7.291, 7.093], [6.249, 8.813, 7.043], [6.206, 10.353, 4.939], [0.167, 11.76, 9.235], [0.049, 1.577, 11.018], [2.094, 2.942, 11.066], [2.104, 4.381, 9.134], [0.0, 0.154, 12.916], [0.029, 1.554, 15.161], [2.2, 3.101, 15.129], [2.11, 4.372, 13.029], [0.01, 5.686, 9.203], [0.053, 7.264, 11.03], [2.106, 8.689, 10.951], [2.118, 10.357, 9.188], [0.181, 5.827, 12.954], [0.067, 7.289, 15.158], [2.084, 8.994, 15.312], [2.105, 10.349, 13.047], [4.012, 0.119, 9.114], [4.118, 1.57, 11.045], [6.236, 2.805, 10.952], [6.214, 4.38, 9.161], [4.146, 0.277, 13.087], [4.099, 1.573, 15.181], [6.087, 2.964, 15.301], [6.227, 4.396, 13.064], [4.15, 5.709, 9.224], [4.11, 7.275, 11.025], [6.222, 8.526, 11.069], [6.224, 10.347, 9.148], [3.994, 5.857, 12.931], [4.104, 7.291, 15.157], [6.249, 8.813, 15.108], [6.206, 10.353, 13.004], [0.0, 11.765, 17.161], [0.0, 1.477, 19.225], [2.081, 2.937, 19.225], [2.081, 4.419, 17.161], [0.0, 11.765, 21.289], [0.0, 1.477, 23.353], [2.081, 2.937, 23.353], [2.081, 4.419, 21.289], [0.0, 11.765, 25.417], [0.0, 1.477, 27.481], [2.081, 2.937, 27.481], [2.081, 4.419, 25.417], [0.0, 11.765, 29.545], [0.0, 1.477, 31.609], [2.081, 2.937, 31.609], [2.081, 4.419, 29.545], [0.0, 5.88, 17.161], [0.0, 7.362, 19.225], [2.081, 8.822, 19.225], [2.081, 10.304, 17.161], [0.0, 5.88, 21.289], [0.0, 7.362, 23.353], [2.081, 8.822, 23.353], [2.081, 10.304, 21.289], [0.0, 5.88, 25.417], [0.0, 7.362, 27.481], [2.081, 8.822, 27.481], [2.081, 10.304, 25.417], [0.0, 5.88, 29.545], [0.0, 7.362, 31.609], [2.081, 8.822, 31.609], [2.081, 10.304, 29.545], [4.161, 11.765, 17.161], [4.161, 1.477, 19.225], [6.242, 2.937, 19.225], [6.242, 4.419, 17.161], [4.161, 11.765, 21.289], [4.161, 1.477, 23.353], [6.242, 2.937, 23.353], [6.242, 4.419, 21.289], [4.161, 11.765, 25.417], [4.161, 1.477, 27.481], [6.242, 2.937, 27.481], [6.242, 4.419, 25.417], [4.161, 11.765, 29.545], [4.161, 1.477, 31.609], [6.242, 2.937, 31.609], [6.242, 4.419, 29.545], [4.161, 5.88, 17.161], [4.161, 7.362, 19.225], [6.242, 8.822, 19.225], [6.242, 10.304, 17.161], [4.161, 5.88, 21.289], [4.161, 7.362, 23.353], [6.242, 8.822, 23.353], [6.242, 10.304, 21.289], [4.161, 5.88, 25.417], [4.161, 7.362, 27.481], [6.242, 8.822, 27.481], [6.242, 10.304, 25.417], [4.161, 5.88, 29.545], [4.161, 7.362, 31.609], [6.242, 8.822, 31.609], [6.242, 10.304, 29.545]]}, "superlattice_after_relaxing": {"cell_A": [[8.323, 0.0, 0.0], [0.0, 11.77, 0.0], [0.0, 0.0, 32.641]], "symbols": ["Al", "P", "Al", "P", "Al", "Sb", "Al", "P", "Al", "P", "Al", "P", "Al", "Sb", "Al", "Sb", "Al", "P", "Al", "P", "Al", "P", "Al", "Sb", "Al", "P", "Al", "Sb", "Al", "Sb", "Al", "Sb", "Al", "P", "Al", "P", "Al", "Sb", "Al", "P", "Al", "P", "Al", "P", "Al", "Sb", "Al", "Sb", "Al", "P", "Al", "P", "Al", "P", "Al", "Sb", "Al", "P", "Al", "Sb", "Al", "Sb", "Al", "Sb", "Cd", "S", "Cd", "S", "Cd", "S", "Cd", "S", "Cd", "S", "Cd", "S", "Cd", "S", "Cd", "S", "Cd", "S", "Cd", "S", "Cd", "S", "Cd", "S", "Cd", "S", "Cd", "S", "Cd", "S", "Cd", "S", "Cd", "S", "Cd", "S", "Cd", "S", "Cd", "S", "Cd", "S", "Cd", "S", "Cd", "S", "Cd", "S", "Cd", "S", "Cd", "S", "Cd", "S", "Cd", "S", "Cd", "S", "Cd", "S", "Cd", "S", "Cd", "S"], "positions_A": [[0.144, 11.925, 1.061], [0.046, 1.766, 2.838], [2.091, 3.146, 2.997], [2.083, 4.634, 1.146], [-0.001, 0.346, 4.754], [0.027, 1.738, 7.011], [2.2, 3.289, 7.033], [2.114, 4.562, 4.952], [0.009, 5.913, 1.077], [0.053, 7.471, 2.911], [2.092, 8.895, 2.869], [2.08, 10.507, 1.098], [0.181, 6.008, 4.822], [0.066, 7.482, 7.025], [2.084, 9.182, 7.206], [2.109, 10.553, 4.955], [4.024, 0.144, 1.125], [4.123, 1.755, 2.93], [6.24, 3.022, 2.838], [6.244, 4.628, 1.083], [4.152, 0.48, 4.978], [4.102, 1.766, 7.061], [6.091, 3.153, 7.191], [6.225, 4.585, 4.962], [4.156, 5.905, 1.058], [4.111, 7.478, 2.865], [6.232, 8.717, 2.985], [6.249, 10.46, 1.023], [3.996, 6.048, 4.779], [4.107, 7.485, 7.014], [6.251, 9.01, 7.029], [6.206, 10.548, 4.918], [0.167, 11.949, 9.155], [0.051, 1.765, 10.935], [2.092, 3.14, 11.012], [2.103, 4.578, 9.086], [-0.003, 0.314, 12.807], [0.013, 1.689, 15.034], [2.199, 3.173, 14.984], [2.102, 4.578, 12.981], [0.009, 5.882, 9.137], [0.055, 7.457, 10.962], [2.108, 8.878, 10.911], [2.119, 10.546, 9.143], [0.17, 6.039, 12.888], [0.023, 7.504, 15.081], [2.082, 9.086, 15.248], [2.107, 10.527, 13.015], [4.013, 0.305, 9.039], [4.118, 1.767, 10.943], [6.24, 2.999, 10.896], [6.218, 4.574, 9.108], [4.157, 0.439, 12.935], [4.13, 1.757, 14.943], [6.101, 3.067, 15.167], [6.235, 4.6, 13.008], [4.153, 5.904, 9.151], [4.111, 7.461, 10.958], [6.223, 8.704, 11.082], [6.224, 10.532, 9.153], [4.005, 6.05, 12.865], [4.137, 7.502, 15.066], [6.239, 9.048, 15.233], [6.211, 10.519, 13.049], [0.002, 11.706, 17.123], [0.003, 1.27, 19.309], [2.087, 2.712, 19.178], [2.123, 4.202, 17.056], [0.004, 11.556, 21.37], [0.002, 1.272, 23.43], [2.082, 2.741, 23.356], [2.075, 4.199, 21.261], [0.003, 11.564, 25.505], [-0.001, 1.254, 27.59], [2.083, 2.712, 27.531], [2.081, 4.193, 25.458], [0.003, 11.562, 29.682], [0.045, 1.361, 31.74], [2.082, 2.993, 31.86], [2.082, 4.193, 29.599], [-0.009, 5.697, 17.119], [-0.006, 7.141, 19.252], [2.079, 8.608, 19.225], [2.132, 10.238, 17.21], [0.002, 5.683, 21.339], [0.001, 7.145, 23.42], [2.081, 8.621, 23.399], [2.076, 10.081, 21.312], [0.003, 5.67, 25.501], [-0.001, 7.151, 27.578], [2.082, 8.624, 27.557], [2.082, 10.093, 25.48], [0.009, 5.653, 29.639], [0.049, 7.133, 31.758], [2.086, 8.811, 31.845], [2.086, 10.096, 29.634], [4.146, 11.889, 16.894], [4.155, 1.249, 19.209], [6.232, 2.694, 19.274], [6.191, 4.184, 17.171], [4.153, 11.554, 21.297], [4.156, 1.258, 23.384], [6.237, 2.731, 23.394], [6.243, 4.209, 21.317], [4.157, 11.575, 25.488], [4.163, 1.248, 27.593], [6.241, 2.72, 27.546], [6.241, 4.201, 25.478], [4.16, 11.579, 29.712], [4.124, 1.362, 31.798], [6.249, 2.924, 31.844], [6.244, 4.198, 29.616], [4.161, 5.786, 17.172], [4.16, 7.156, 19.318], [6.236, 8.618, 19.215], [6.183, 10.227, 17.186], [4.154, 5.663, 21.372], [4.158, 7.145, 23.434], [6.24, 8.612, 23.359], [6.243, 10.094, 21.292], [4.157, 5.668, 25.509], [4.162, 7.151, 27.58], [6.241, 8.623, 27.473], [6.239, 10.106, 25.42], [4.156, 5.649, 29.633], [4.117, 7.13, 31.744], [6.242, 8.644, 31.63], [6.238, 10.106, 29.531]]}, "run_times": ["HSE06 levels of the 32-atom cell in our DFT code (32 atoms): 14 s on 16 vCPUs (Intel Xeon)."]}